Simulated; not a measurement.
{"formula": "MoTe2", "space_group": "Pmn2_1", "property": "Bader charges", "method": {"name": "r²SCAN+rVV10, with Bader's analysis of the density", "program": "our DFT code", "known_error": "In our tests on over 100 crystals, our DFT code's and VASP's mean charges of an element differed by 0.01 e in the median, and by about 0.3 e at most, in perchlorates, where our DFT code's match a calculation with all the electrons."}, "notes": ["A Bader charge is not an oxidation state: in a salt it's usually smaller, and in an alloy it also counts how the atoms share the space.", "Our own script averages the atoms' charges, and gives any maximum of the density on a bond between two like atoms of a non-metal or metalloid to those atoms.", "Electrons between the atoms, as in an electride, count as an atom's unless the density has a maximum there.", "The values leave out spin–orbit coupling."], "structure": {"cell": {"a": 3.494, "b": 6.324, "c": 14.144}, "sites": [["Mo", "2a", 0, 0.0423, 0], ["Mo", "2a", 0, 0.5978, 0.4857], ["Te", "2a", 0, 0.2053, 0.3905], ["Te", "2a", 0, 0.3014, 0.8477], ["Te", "2a", 0, 0.6495, 0.095], ["Te", "2a", 0, 0.8554, 0.638]], "relaxed_in": "r²SCAN+rVV10", "starting_structure": "a calculated one from the Alexandria database"}, "values": {"mean_charges_e": {"Mo": 0.65, "Te": -0.32}, "mean_basin_volumes_Å3": {"Mo": 15.4, "Te": 31.3}}, "ground_state": {"method": "r²SCAN+rVV10", "program": "our DFT code", "energy_above_hull_meV_per_atom": 15, "magnetic_order": "none"}, "notes_on_the_results": {"notes": ["The remaining notes are on the crystal's structure and ground state.", "The crystal lies 15 meV per atom above another structure of this formula, a measured one (COD 9009147) in space group P6_3/mmc."]}, "run_times": {"this_property": ["Our DFT code, r²SCAN+rVV10 single point with Bader charges (12 atoms, 294 k-points): 29 s on 16 vCPUs (AMD EPYC)."]}}